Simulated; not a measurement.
{"formula": "BiMgGa2O6", "space_group": "C2/c", "property": "refractive index and optical absorption", "method": {"name": "r²SCAN by independent particles, moved to HSE06's gap, without excitons, local fields, phonons or spin–orbit coupling", "program": "dft", "known_error": "We have no test on magnets, and in our tests on 54 other crystals with direct gaps over 1.2 eV, it missed the refractive index measured below the gap by 3% on average."}, "notes": ["The onsets share the error of HSE06's gap. We have no test on such magnets, and in our tests on 44 magnetic insulators of 3d metals HSE06 missed the measured gap by 0.7 eV on average.", "The remaining notes are on the crystal's structure and ground state.", "r²SCAN can choose the wrong magnetic order, or give one to a crystal that really has none."], "caution": "Some of these results are doubtful; see the notes after them.", "values": {"refractive_index_at_long_wavelengths": 2.37, "electronic_permittivity": 5.6, "refractive_index_at_589_nm": 2.32, "refractive_index_at_589_nm_by_polarisation": {"at 28° from a": 1.96, "at 19° from c": 2.46, "along b": 2.49}, "birefringence_at_long_wavelengths": 0.399, "birefringence_at_589_nm": 0.524, "abbe_number": null, "onset_of_direct_absorption_at_1_per_μm_eV": 1.01, "onset_above_band_gap_eV": 0.2, "onset_of_direct_absorption_at_10_per_μm_eV": 1.19, "direct_absorption_at_589_nm_per_μm": 1.9, "efficiency_of_an_ideal_solar_cell_0.5_μm_thick_by_direct_absorption_percent": 17.9}, "structure": {"cell": {"a": 9.821, "b": 9.445, "c": 5.472, "beta": 99.78}, "sites": [["Bi", "4e", 0, 0.1087, 0.25], ["Mg", "4e", 0, 0.7083, 0.25], ["Ga", "8f", 0.1871, 0.4152, 0.3042], ["O", "8f", 0.1122, 0.2688, 0.1029], ["O", "8f", 0.1187, 0.1012, 0.6383], ["O", "8f", 0.1396, 0.4241, 0.6166]], "relaxed_in": "r²SCAN", "starting_structure": "a calculated one from the Alexandria database"}, "ground_state": {"method": "r²SCAN", "program": "dft", "energy_above_hull_meV_per_atom": 118, "magnetic_order": "antiferromagnetic"}, "notes_on_the_results": {"notes": ["Every transition is moved up by 0.64 eV, which makes the least direct gap 0.89 eV, as in HSE06. The band gap in HSE06 is 0.81 eV, and without phonons nothing is absorbed between the two.", "The transition across r²SCAN's least direct gap is forbidden or nearly so: its Kane energy 2|p|²/m is under 0.01 eV. No transition at that point up to 3.0 eV higher has a mean Kane energy of 1 eV.", "Some polarisation reaches 1 per μm at 0.99 eV, and at 1.09 eV all of them do, a spread of 0.10 eV. The first polarisation lies along b and the last at 13° from c, 90° apart.", "Up to 8 eV, the mean ε₂, smoothed by 0.1 eV, has peaks of 6.9 at 1.3 eV, 2.2 at 2.9 eV and 2.3 at 5.2 eV.", "Light of 589 nm lies above the direct gap, so the index there is the real part of a complex one, which we haven't tested and which can change fast with the wavelength. The mean index rises by 0.1380 from 656 to 486 nm, for an Abbe number of 9.6, which doesn't count, since the crystal absorbs at or near those wavelengths.", "Sunlight (AM1.5G) offers 53.9 mA/cm² above the band gap of 0.81 eV, of which a film 500 nm thick on a mirror, with no reflection at its front, absorbs 37.7 by direct transitions. With only the radiative loss of a perfect absorber with that gap, a film's efficiency would be 17.9%. That is as uncertain as the absorption near the edge.", "The shift exceeds the gap that it corrects, so the strength of the absorption near the edge is uncertain. Where that absorption is strong, the index is uncertain too, even at long wavelengths. In a magnet one shift for all transitions is crude, and those within an ion's own shell, which colour many such crystals, are missing. If p, d or f levels of Bi form a band edge, spin–orbit coupling mixes them, which can brighten a weak or forbidden transition, though not one that parity forbids, and can shrink the spread between polarisations.", "The remaining notes are on the crystal's structure and ground state.", "The ground state's band edges weren't searched for again with spin–orbit coupling, so its gap with that may be too wide.", "In r²SCAN, a gap as narrow as this crystal's is often half the real one, or less.", "By the formula's charges, its Bi has a partly filled s shell, so in the real crystal those ions may split into two valences, and have no moments. In our tests the lowest forms of BaBiO₃, SrBiO₃ and BiO₂ had two Bi sites and no moments."]}, "run_times": {"this_property": ["HSE06 single point with band energies, 2 runs (40 atoms, 16 k-points, spin-polarised): 63 s (bands at 4 k-points) and 80 s (bands at 5 k-points) on 32 vCPUs (AMD EPYC).", "r²SCAN single point with independent-particle optics (40 atoms, 192 k-points, 96-point k-mesh for the optics, 285 bands, k·p interpolation between the k-points, spin-polarised): 3.6 min on 16 vCPUs (AMD EPYC).", "r²SCAN single point with independent-particle optics (40 atoms, 192 k-points, 1 k-point for the optics, 46 empty bands, spin-polarised): 85 s on 16 vCPUs (AMD EPYC).", "Together these used 2.6 vCPU-hours."]}}